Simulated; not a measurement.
{"formula": "RbCaPu2Cl8", "space_group": "P2/m", "property": "magnetic ground state among collinear orders", "method": {"name": "r²SCAN+rVV10", "program": "dft", "known_error": "On compounds of Ce, Yb and the actinides in our tests, it told rightly whether a magnet has a net moment or is an antiferromagnet in 29 of 41, and gave moments to 30 of 43 that have no magnetic order."}, "notes": ["The moments are spins alone, and a site's is that within a sphere whose radius is about 0.4 of its atom's shortest bond.", "The values with spin–orbit coupling rest on a further run, with no atom moved and the spins started along c. All the others leave it out. A small change in an actinide's spin doesn't show that the coupling matters little.", "The polarisation is averaged over about 0.1 eV.", "A partly filled 5f shell has several states in r²SCAN, and a calculation can end in one that is up to 0.1 eV per atom above the lowest, with another gap and another ranking of the magnetic orders. In our tests, r²SCAN's volumes for metals with moments on plutonium ran from 6% too small to 10% too large. In our tests, r²SCAN put plutonium's dihalides, Pu₂Cl₅ and Pu₂Br₅ 50 to 150 meV per atom below mixtures of the metal and the trihalide. That is doubtful, since a study of the phase diagram of Pu and PuCl₃ found no lower chloride (Los Alamos report LADC-5728).", "The moments on plutonium are the spins alone, without the orbital moment, which opposes the spin and is usually as large or larger. The real moments on plutonium, and their order, may be quite different, and in many such metals they vanish. With five 5f electrons plutonium's real moment is about 1 μB at most, and with six it is zero, so a larger spin here doesn't mean a larger real moment.", "Without a U, r²SCAN+rVV10 can turn an insulating oxide or halide with moments into a metal.", "r²SCAN+rVV10 can give a metal moments that are too large, or that the real one lacks, and can choose the wrong order."], "caution": "Some of these results are doubtful; see the notes after them.", "structure": {"cell": {"a": 6.551, "b": 8.809, "c": 6.432, "beta": 91.26}, "sites": [["Rb", "1a", 0, 0, 0], ["Ca", "1b", 0, 0.5, 0], ["Pu", "2l", 0.5, 0.254, 0.5], ["Cl", "2m", 0.262, 0, 0.5988], ["Cl", "2n", 0.2555, 0.5, 0.649], ["Cl", "4o", 0.2578, 0.2829, 0.145]], "relaxed_in": "r²SCAN+rVV10", "starting_structure": "a calculated one from the Alexandria database"}, "values": {"magnetic_order": "ferromagnetic", "kind_of_order_is_decided_in_this_method": false, "net_moment_μB_per_formula_unit": 11.0, "magnetisation_T": 0.35, "site_moments_μB": {"Pu": 5.11}, "spin_polarisation_at_fermi_level_percent": 100, "whole_band_gap_of_the_insulating_spin_eV": 5.83, "with_spin_orbit": {"sizes_of_spin_moments_μB": {"Pu": 4.94}, "net_spin_moment_μB_per_formula_unit": 10.72}, "without_it_on_the_same_k_points": {"sizes_of_spin_moments_μB": {"Pu": 5.11}, "net_spin_moment_μB_per_formula_unit": 11.0}, "list_of_orders": [{"order": "parallel spins", "energy_meV_per_magnetic_atom": 0}, {"order": "spins opposed in none of the Pu–Pu pairs at 4.33 Å, none at 4.47 Å, none at 6.43 Å and all at 6.55 Å", "energy_meV_per_magnetic_atom": 0.2}, {"order": "spins opposed in none of the Pu–Pu pairs at 4.33 Å, none at 4.47 Å, all at 6.43 Å and none at 6.55 Å", "energy_meV_per_magnetic_atom": 0.6}, {"order": "spins opposed in none of the Pu–Pu pairs at 4.33 Å, none at 4.47 Å, all at 6.43 Å and all at 6.55 Å", "energy_meV_per_magnetic_atom": 0.7}, {"order": "spins opposed in all of the Pu–Pu pairs at 4.33 Å, none at 4.47 Å, all at 6.43 Å and all at 6.55 Å", "energy_meV_per_magnetic_atom": 27}]}, "ground_state": {"method": "r²SCAN+rVV10", "program": "dft", "energy_above_hull_meV_per_atom": 88}, "notes_on_the_results": {"notes": ["By their coarse meshes of k-points, the list's energies can be several meV off.", "The magnetic order is undecided, since the lowest states are too close to rank with confidence. One of them has opposed spins and no net moment, and the values are for another.", "This is the lowest state found from 16 collinear starts. The list's distances and energies, per Pu, are from rougher runs with fewer k-points, on the structure relaxed from parallel spins. With the full k-points, and relaxed only where that promised a gain, the best other state lies 0.2 meV per Pu higher. The list leaves out further states, from +13.1 up.", "The ground state's Fermi level lies about 0.2 eV above a gap of about 0.4 eV, with 1 electron between them for every 12 atoms. It is a half-metal, with its gap in the minority spin. DFT can miss strong correlation in the 5f bands of plutonium, so the real states at the Fermi level may be quite different.", "Spin–orbit coupling takes the ground state's density of states at the Fermi level from 0.44 to 0.71 per eV per atom. So large a change may come from a sharp peak, and is then unreliable."]}}